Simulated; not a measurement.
{"formula": "GeO2", "space_group": "C222_1", "property": "band gap", "method": {"name": "HSE06, without phonons or spin–orbit coupling, but for the values that name the coupling", "program": "dft", "known_error": "In our tests on crystals other than halides to which it gave 4 to 6 eV, HSE06 missed 14 measured band gaps by 0.4 eV on average, nearly always too narrow, and 28 edges of absorption by as much, either way."}, "notes": ["Coordinates of k are in the reciprocal axes of the conventional cell."], "values": {"band_gap_eV": 5.51, "gap_type": "indirect, but nearly direct", "valence_top_at": "zone-boundary point k = (0, 1, 0)", "conduction_bottom_at": "Γ", "least_direct_gap_eV": 5.53, "least_direct_gap_at": "Γ", "band_gap_with_spin_orbit_eV": 5.51}, "measured": ["Measured on GeO2 (rutile, P42/mnm): band gap 4.68 eV.", "Measured on GeO2 (rutile, P42/mnm): band gap 4.68 eV (10 K, optical absorption).", "Measured on GeO2 (amorphous): optical gap 5.6 eV (absorption edge, fused glass).", "Measured on GeO2 (rutile, P42/mnm): optical gap 5.35 eV (direct-allowed transition)."], "structure": {"cell": {"a": 5.017, "b": 9.028, "c": 8.578}, "sites": [["Ge", "8c", 0.1165, 0.1622, 0.4367], ["O", "4a", 0.7284, 0, 0], ["O", "4b", 0, 0.1375, 0.25], ["O", "8c", 0.1443, 0.1981, 0.9338]], "relaxed_in": "r²SCAN", "starting_structure": "a calculated one from the Alexandria database"}, "ground_state": {"method": "r²SCAN", "program": "dft", "energy_above_hull_meV_per_atom": 100, "band_gap_eV": 4.26, "magnetic_order": "none"}, "notes_on_the_results": {"notes": ["Spin–orbit coupling doesn't change the gap in r²SCAN on this structure, and so is taken not to change HSE06's.", "The remaining notes are on the crystal's structure and ground state.", "The crystal lies 100 meV per atom above another structure of this formula, one from the Materials Project in space group P4_2/mnm."]}, "run_times": {"this_property": ["HSE06 single point (12 atoms, 32 k-points): 13 s on 16 vCPUs (AMD EPYC).", "r²SCAN+SOC single point with band energies (12 atoms, 48 k-points, with a search for the band edges over many further k-points): 25 s on 16 vCPUs (AMD EPYC).", "Together these used 10 vCPU-minutes.", "Of these, the runs added for a study of the band edges with spin–orbit coupling (methods run: r²SCAN+SOC) used 6.7 vCPU-minutes.", "A calculation may also rest on runs that weren't added for it."]}}